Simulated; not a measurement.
{"formula": "BeSnAsP", "space_group": "I2_12_12_1", "property": "point defect", "of": {"defect": "Al on Sn's site"}, "method": {"name": "r²SCAN supercell at one k-point, searched from several starting structures in PBEsol, corrected for its size, and set against HSE06's band edges", "program": "VASP 6.6.1, with our DFT code for the band edges and the permittivity, and pydefect 0.10.1 for the correction", "known_error": "Twenty-four acceptors' levels were 0.26 eV from measured ones on average, and mostly too deep; formation energies were 0.5 eV off for Schottky and Frenkel pairs, nearly all in halides, and a like calculation of neutral oxygen vacancies was 0.8 eV off."}, "notes": ["Charges from +1 to −1 were calculated, in a supercell of 48 atoms whose images lie 10.3 Å apart. There, at one mean-value k-point, away from Γ, VASP relaxed eight defect structures with PBEsol, and then, with r²SCAN, the best at each charge that the defect held. A relaxation stops, often at its first step in the second functional, once it is predicted to gain under 4 meV more in the first or 8 meV in the second, and that gain is counted. One that runs out of steps may have up to 50 meV left. The size correction (after Kumagai and Oba) uses a static permittivity of 12.4 to 12.6 by axis.", "Only the nearest neighbours are listed, so longer bonds may be left out."], "values": {"host_band_gap_eV": 1.38, "stable_charges": [0, -1], "transition_levels": [{"charges": "0/-1", "above_valence_band_eV": 0.03, "below_conduction_band_eV": 1.35, "kind": "shallow acceptor"}], "formation_energy_with_fermi_level_at_valence_band_top_eV": {"0": 0.76, "-1": 0.79}, "formation_energy_with_fermi_level_in_mid_gap_eV": 0.1, "growth_for_these_energies": {"favours_the_defect": "most", "chemical_potentials_from_elements_at_0_K_eV": {"Al": -1.0, "Sn": 0.0}, "in_equilibrium_with": ["the phases into which the crystal would decompose, in its place", "elemental Sn", "solid BeP₂ from the Materials Project", "solid AlP from the Materials Project", "solid Be₃P₂ (structure by analogy)"]}}, "structure": {"cell": {"a": 5.509, "b": 5.508, "c": 11.087}, "sites": [["Be", "4c", 0, 0.25, 0.1321], ["Sn", "4c", 0, 0.25, 0.6268], ["As", "4b", 0.25, 0.443, 0], ["P", "4a", 0.2026, 0, 0.25]], "relaxed_in": "r²SCAN", "starting_structure": "a calculated one from the Open Quantum Materials Database"}, "ground_state": {"method": "r²SCAN", "program": "our DFT code", "energy_above_hull_meV_per_atom": 8, "magnetic_order": "none"}, "notes_on_the_results": {"notes": ["Aligned by the mean electrostatic potential, HSE06's valence-band top lies 0.23 eV below r²SCAN's, and its conduction-band bottom 0.15 eV above r²SCAN's, whose gap is 0.99 eV with the supercell's settings. These values leave out spin–orbit coupling, which narrows the ground state's gap by 0.04 eV. Unless it is said below, a deep level stays put while those edges move, so its depth changes by that edge's shift.", "The level (0/−1) is shallow: no deeper state of its hole was found by a search that began in PBEsol, and a hydrogen-like model with a calculated band mass of 0.3 free-electron masses binds it by roughly 0.026 eV.", "At a charge of −1, it has 2 P at 2.39 Å and 2 As at 2.45 Å, where Sn had 2 P at 2.54 Å and 2 As at 2.59 Å.", "These energies put the crystal 8 meV per atom above its competing phases of other formulas, which is within the functional's error, so it is taken as level with them, which narrows the chemical potentials' range or fixes them.", "With the Fermi level less than 0.59 eV below the conduction-band bottom its energy is below zero, so it would form until it had pushed the Fermi level back.", "The remaining notes are on the crystal's structure and ground state.", "At its size, the gap in r²SCAN is typically 20 to 40% too narrow, by our tests, and can be under half the real one."]}, "run_times": {"this_property": ["Our DFT code, r²SCAN single point (8 atoms, 48 k-points): 8 s on 4 vCPUs (AMD EPYC).", "Our DFT code, HSE06 single point with band energies (8 atoms, 5×5×5 k-mesh, bands at 4 k-points): 99 s on 16 vCPUs (AMD EPYC).", "Our DFT code, r²SCAN single point with band energies (8 atoms, 128 k-points, bands at 4 k-points): 10 s on 4 vCPUs (AMD EPYC).", "Our DFT code, r²SCAN DFPT Γ-point phonons, permittivity and Born charges with their ground state (8 atoms, 128 k-points, 432-point k-mesh for the density and further k-points of its own for the field's response): 3.2 min on 16 vCPUs (AMD EPYC).", "pydefect, finite-size charge corrections, 7 runs: 2 to 3 s each on 4 vCPUs (AMD EPYC), summing to 15 s.", "Its runs, timed or not, include those on the perfect crystal, and any on an element, but not those behind its hull of competing phases."]}}